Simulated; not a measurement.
{"formula": "Ni9SiSb2", "space_group": "P4/mmm", "property": "optical response and colour of a metal", "method": {"name": "r²SCAN", "program": "dft", "known_error": "In our tests on 21 metals, its reflectance near 633 nm missed the measured one by 4 percentage points in the median, but by 19 to 28 in copper, TiN and AuAl₂, and in an earlier test by 38 in VN."}, "notes": ["The spectrum is that of independent particles, without local fields or spin–orbit coupling. The free electrons' damping isn't calculated, but taken as 0.1 eV. The transitions between bands are smeared by 0.1 eV, and their lifetimes, which would smooth peaks and dips, are left out.", "A reflectance is a flat surface's at normal incidence, and the colour is that of its mirror reflection in daylight. They and ε are means over polarisations. The film is free-standing and has that mean ε, and the sunlight is AM1.5G. The sphere is far smaller than the wavelength, and a value for a range is a mean over photon energy.", "The lowest plasmon is taken as the first energy at which ε₁ rises through zero with an ε₂ under 2, or under 5 if that zero is sharp. The strongest peak of energy loss can lie far higher. Over 8 eV ε₁ often grazes zero, so the plasmon can be many eV wide, and another zero could have counted. Its energy hasn't been tested against measurement."], "values": {"unscreened_plasma_energy_of_free_electrons_eV": 3.24, "least_unscreened_plasma_energy_over_polarisations_eV": 2.84, "polarisation_of_plasmon_and_onset": "across c", "lowest_plasmon_eV": 17.8, "interband_onset_eV": null, "reflectance_percent": {"450 nm": 50, "550 nm": 61, "633 nm": 67, "650 nm": 68}, "permittivity_at_633_nm": {"ε1": -12, "ε2": 23}, "interband_ε2": {"0.5 eV": 31, "0.75 eV": 25, "1 eV": 50, "1.25 eV": 49, "1.5 eV": 46, "2 eV": 21, "3 eV": 9.4, "5 eV": 8.4}, "plasmonic_quality_−ε1/ε2_at_633_nm": 0.52, "colour_CIELAB": {"L*": 83, "a*": 1, "b*": 11, "C*": 11}, "sunlight_absorbed_by_an_opaque_piece_percent": 39, "daylight_through_a_10_nm_film_percent": 25, "width_of_hyperbolic_range_eV": 0.0, "absorption_of_a_small_sphere_in_water_um2_per_um3": {"400 to 700 nm": 20, "700 to 1350 nm": 3.0}, "mean_interband_ε2_from_800_to_2500_nm": 40}, "structure": {"cell": {"a": 3.632, "c": 10.782}, "sites": [["Ni", "1a", 0, 0, 0], ["Ni", "2e", 0, 0.5, 0.5], ["Ni", "2g", 0, 0, 0.3266], ["Ni", "4i", 0, 0.5, 0.1508], ["Si", "1c", 0.5, 0.5, 0], ["Sb", "2h", 0.5, 0.5, 0.3258]], "relaxed_in": "r²SCAN", "starting_structure": "a calculated one from the Alexandria database"}, "ground_state": {"method": "r²SCAN", "program": "dft", "energy_above_hull_meV_per_atom": 40, "magnetic_order": "none"}, "notes_on_the_results": {"notes": ["The free electrons' plasma energy is 3.24 eV (3.4 across c and 2.8 along c). The plasmon is given for light polarised across c, where the crystal conducts best. That polarisation's ε₁ first rises through zero at 0.60 eV, but with an ε₂ of 33 that is too damped to count as a plasmon. The lowest zero that is sharp, or has little loss, is the plasmon at 17.80 eV.", "Up to 8 eV, the mean ε₂ of the transitions between bands has local peaks of 50 at 1.2 eV and 11 at 4.1 eV. For light polarised across c, the ε₂ of the transitions between bands is already over 1 at 0.3 eV, the lowest energy that is looked at, so no onset is given. A clear window, in which it stays under 1 just above the plasmon, is looked for only where the plasmon lies under 5 eV.", "Between 0.5 and 5 eV, a small sphere of it in water absorbs with its most prominent peak at 3.28 eV, where its cross-section for each volume is 35 μm² per μm³ and ε is 0.04 + 8.4i. By 5 eV that cross-section has risen further, to 49. The sphere's plasmon needs ε₁ near −3.5 and a small ε₂.", "From 5.58 eV to 6.09 eV, ε₁ is negative for one polarisation and positive for another. But to count as hyperbolic it has to be larger in size than ε₂ in both, and no such range is 0.05 eV wide. Within that stretch it comes nearest at 6.05 eV, where ε is 0.21 + 9.0i across c and −0.17 + 8.3i along c."]}, "run_times": {"this_property": ["r²SCAN single point with independent-particle optics (12 atoms, 432 k-points, 193 bands, k·p interpolation between the k-points): 3.2 min on 4 vCPUs (AMD EPYC)."]}}